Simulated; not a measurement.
{"formula": "Mg3Ni2Si", "space_group": "Fd-3m", "property": "electric field gradients and quadrupole couplings", "method": {"name": "r²SCAN", "program": "our DFT code", "known_error": "In our tests on 74 crystals, 83 quadrupole couplings of various elements lay typically 10% from the measured ones, and within 25% four times in five, though small ones can be far off."}, "notes": ["The gradients are for atoms at rest. Vzz is the tensor's principal value of largest size. A coupling is the size of eQVzz/h, for the isotope's tabulated quadrupole moment Q (Stone, IAEA, INDC(NDS)-0833, 2021).", "The gradient at Ni is less sure than the known error says. In our repeats of gradients over 0.3 × 10²¹ V/m² that passed our other checks, our DFT code's and VASP's sizes differed by over a quarter at 17 of 48 sites of Ni and 12 of 44 of Ir, against 4% of all others."], "caution": "Some of these results are doubtful; see the notes after them.", "structure": {"origin_choice": 2, "cell": {"a": 11.233}, "sites": [["Mg", "48f", 0.4281, 0.125, 0.125], ["Ni", "32e", 0.2054, 0.2054, 0.2054], ["Si", "16c", 0, 0, 0]], "relaxed_in": "r²SCAN", "starting_structure": "a guess, made by putting other elements into another crystal's structure, and relaxing or resizing it with learned potentials"}, "values": {"sites": {"Mg": {"Vzz_1e21_V_per_m2": -1.4, "asymmetry": 0.35, "Vzz_axis": "along ⟨110⟩ (towards a neighbouring Ni)", "isotope": "25Mg", "quadrupole_coupling_size_MHz": 6.72, "highest_NQR_line_MHz": 1.97}, "Ni": {"Vzz_1e21_V_per_m2": -3.51, "asymmetry": 0.0, "isotope": "61Ni", "quadrupole_coupling_size_MHz": 13.7, "highest_NQR_line_MHz": 6.87}, "Si": {"Vzz_1e21_V_per_m2": -3.47, "asymmetry": 0.0}}}, "ground_state": {"method": "r²SCAN", "program": "our DFT code", "energy_above_hull_meV_per_atom": 0, "magnetic_order": "none"}, "notes_on_the_results": {"notes": ["At Ni and Si, a coarser mesh of k-points may change the gradient by up to a quarter, or by 0.04 × 10²¹ V/m² where it is small."]}, "run_times": {"this_property": ["Our DFT code, r²SCAN single point with electric field gradients, 2 runs (24 atoms): 15 s (7×7×7 k-mesh) and 16 s (8×8×8 k-mesh) on 16 vCPUs (Intel Xeon)."]}}